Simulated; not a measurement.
{"formula": "K3AgF6", "space_group": "P2_1/c", "property": "Bader charges", "method": {"name": "r²SCAN, with Bader's analysis of the density", "program": "our DFT code", "known_error": "In our tests on over 100 crystals, our DFT code's and VASP's mean charges of an element differed by 0.01 e in the median, and by about 0.3 e at most, in perchlorates, where our DFT code's match a calculation with all the electrons."}, "notes": ["A Bader charge is not an oxidation state: in a salt it's usually smaller, and in an alloy it also counts how the atoms share the space.", "Our own script averages the atoms' charges, and gives any maximum of the density on a bond between two like atoms of a non-metal or metalloid to those atoms.", "The remaining notes are on the crystal's structure and ground state.", "r²SCAN can choose the wrong magnetic order, or give one to a crystal that really has none."], "caution": "The crystal's structure or ground state is in some doubt; see the notes after the results.", "values": {"mean_charges_e": {"K": 0.9, "Ag": 1.57, "F": -0.71}, "mean_basin_volumes_Å3": {"K": 19.6, "Ag": 12.5, "F": 17.0}}, "structure": {"cell": {"a": 6.149, "b": 6.458, "c": 10.684, "beta": 124.81}, "sites": [["K", "2a", 0, 0, 0], ["K", "4e", 0.2281, 0.0594, 0.7474], ["Ag", "2d", 0.5, 0, 0.5], ["F", "4e", 0.1785, 0.1773, 0.4514], ["F", "4e", 0.2645, 0.7347, 0.4334], ["F", "4e", 0.3879, 0.0495, 0.2786]], "relaxed_in": "r²SCAN", "starting_structure": "a calculated one from the Alexandria database"}, "ground_state": {"method": "r²SCAN", "program": "our DFT code", "energy_above_hull_meV_per_atom": 0, "magnetic_order": "ferromagnetic", "kind_of_order_is_decided_in_this_method": false}, "notes_on_the_results": {"notes": ["The remaining notes are on the crystal's structure and ground state.", "The magnetic order is undecided, since the lowest states are too close to rank with confidence.", "The gap depends on the order: in r²SCAN and on the same k-points, another state, with opposed spins and no net moment, has a gap that is 0.11 eV wider.", "Without a U, the gap in r²SCAN of a compound with moments on an open d shell can be several times too narrow."]}, "run_times": {"this_property": ["Our DFT code, r²SCAN single point with Bader charges (20 atoms, 108 k-points, spin-polarised): 28 s on 16 vCPUs (AMD EPYC)."]}}